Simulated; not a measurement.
{"formula": "K2AcPuTe4", "space_group": "P2/m", "property": "refractive index and optical absorption", "method": {"name": "r²SCAN+rVV10 by independent particles, moved to HSE06's gap, without excitons, local fields, phonons or spin–orbit coupling", "program": "dft", "known_error": "We have no test on magnets, and in our tests on 54 other crystals with direct gaps over 1.2 eV, it missed the refractive index measured below the gap by 3% on average."}, "notes": ["Spin–orbit coupling, which is left out, splits a partly filled f shell, and may change the gap and this spectrum markedly.", "The onsets share the error of HSE06's gap. We have no test on such magnets, and in our tests on four magnetic dioxides of actinides HSE06 missed the measured gap by 0.3 eV on average.", "The remaining notes are on the crystal's structure and ground state.", "A partly filled 5f shell has several states in r²SCAN, and a calculation can end in one that is up to 0.1 eV per atom above the lowest, with another gap and another ranking of the magnetic orders.", "With moments on an open 5f shell, the gap in r²SCAN+rVV10 was typically one to two thirds of HSE06's in our tests, both without spin–orbit coupling, which may narrow them.", "With spin–orbit coupling a gap in r²SCAN+rVV10 is usually too narrow, so it needn't be nearer the real one than the gap without.", "r²SCAN+rVV10 can choose the wrong magnetic order, or give one to a crystal that really has none."], "caution": "Some of these results are doubtful; see the notes after them.", "values": {"refractive_index_at_long_wavelengths": 2.3, "electronic_permittivity": 5.3, "refractive_index_at_589_nm": 2.48, "refractive_index_at_589_nm_by_polarisation": {"nearly perpendicular to the ab plane": 2.31, "at 3° from a": 2.55, "along b": 2.56}, "birefringence_at_long_wavelengths": 0.163, "birefringence_at_589_nm": 0.246, "abbe_number": null, "onset_of_direct_absorption_at_1_per_μm_eV": 2.39, "onset_above_band_gap_eV": 0.23, "onset_of_direct_absorption_at_10_per_μm_eV": 3.46, "direct_absorption_at_589_nm_per_μm": 0, "efficiency_of_an_ideal_solar_cell_0.5_μm_thick_by_direct_absorption_percent": 12.5}, "structure": {"cell": {"a": 8.123, "b": 4.731, "c": 8.519, "beta": 108.76}, "sites": [["K", "1a", 0, 0, 0], ["K", "1e", 0.5, 0.5, 0], ["Ac", "1f", 0, 0.5, 0.5], ["Pu", "1g", 0.5, 0, 0.5], ["Te", "2m", 0.2537, 0, 0.7248], ["Te", "2n", 0.2735, 0.5, 0.2835]], "relaxed_in": "r²SCAN+rVV10", "starting_structure": "a calculated one from the Alexandria database"}, "ground_state": {"method": "r²SCAN+rVV10", "program": "dft", "energy_above_hull_meV_per_atom": 8, "magnetic_order": "antiferromagnetic"}, "notes_on_the_results": {"notes": ["Every transition is moved up by 1.26 eV, which makes the least direct gap 2.24 eV, as in HSE06. The band gap in HSE06 is 2.16 eV, and without phonons nothing is absorbed between the two.", "The transition across r²SCAN+rVV10's least direct gap is forbidden or nearly so: its Kane energy 2|p|²/m is under 0.01 eV. The first transition at that point whose mean Kane energy is 1 eV or more lies 1.74 eV higher.", "Some polarisation reaches 1 per μm at 2.36 eV, and at 2.91 eV all of them do, a spread of 0.54 eV. The first polarisation lies along b and the last nearly perpendicular to the ab plane, 90° apart. In between, the strongest absorption falls back to 1.7 per μm, at 2.63 eV.", "Up to 9 eV, the mean ε₂, smoothed by 0.1 eV, has peaks of 5.7 at 4.6 eV and 9.1 at 7.1 eV.", "The mean index rises by 0.1096 from 656 to 486 nm, for an Abbe number of 13.5, which doesn't count, since the crystal absorbs at or near those wavelengths.", "Sunlight (AM1.5G) offers 11.4 mA/cm² above the band gap of 2.16 eV, of which a film 500 nm thick on a mirror, with no reflection at its front, absorbs 7.4 by direct transitions. With only the radiative loss of a perfect absorber with that gap, a film's efficiency would be 12.5%. That is as uncertain as the absorption near the edge.", "The shift exceeds the gap that it corrects, so the strength of the absorption near the edge is uncertain. Where that absorption is strong, the index is uncertain too, even at long wavelengths. In a magnet one shift for all transitions is crude, and those within an ion's own shell, which colour many such crystals, are missing. With Pu, spin–orbit coupling could lower the edge by anything from almost nothing to about 1.2 eV, and no value from this spectrum is corrected for that. If p, d or f levels of Pu and Te form a band edge, spin–orbit coupling mixes them, which can brighten a weak or forbidden transition, though not one that parity forbids, and can shrink the spread between polarisations. r²SCAN+rVV10 misplaces the f levels of Pu, so the transitions from or to them are unreliable.", "The remaining notes are on the crystal's structure and ground state.", "The ground state's moments on plutonium are the spins alone, without the orbital moments that spin–orbit coupling brings. The real moments on plutonium, and their order, may be quite different, or they may vanish."]}, "run_times": {"this_property": ["HSE06 single point with band energies, 2 runs (16 atoms, 6 k-points, bands at 3 k-points, spin-polarised): 5.1 to 11 min each on 32 vCPUs (Intel Xeon).", "PBEsol+U single point, 2 runs (16 atoms, 6 k-points, spin-polarised): 31 to 86 s each on 4 vCPUs (Intel Xeon).", "PBEsol+U search for the lowest filling of the orbitals (16 atoms, 6 k-points, spin-polarised, light settings): 7.9 min on 4 vCPUs (Intel Xeon).", "r²SCAN+rVV10 single point with independent-particle optics, 2 runs (16 atoms, 72 k-points, spin-polarised): 62 s (1 k-point for the optics, 76 empty bands) and 18 min (152 empty bands, k·p interpolation between the k-points) on 16 vCPUs (AMD EPYC).", "Together these used 14 vCPU-hours."]}}